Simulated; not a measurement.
{"formula": "La6P2Te3Se", "space_group": "C2/m", "property": "plasma frequency and Fermi velocity", "method": {"name": "r²SCAN+rVV10", "program": "The DFT code and BoltzTraP2 26.3.1", "known_error": "In our tests on 28 metals, its plasma frequencies missed the measured ones by 13% in the median and were mostly too high, most of all in the magnets Fe and FeSn, at 1.7 and 2.6 times the measured."}, "notes": ["BoltzTraP2 interpolated the bands from 3554 irreducible k-points. The sums over the Fermi surface are at 300 K, without spin–orbit coupling. The plasma frequency is Drude's, unscreened. All electrons are taken to have one mean free path λ, which isn't calculated. Correlations that make electrons heavier are left out."], "structure": {"cell": {"a": 19.432, "b": 4.371, "c": 8.96, "beta": 105.01}, "sites": [["La", "4i", 0.1646, 0, 0.6086], ["La", "4i", 0.1749, 0, 0.0644], ["La", "4i", 0.4894, 0, 0.2577], ["P", "4i", 0.3331, 0, 0.1669], ["Te", "2a", 0, 0, 0], ["Te", "4i", 0.3361, 0, 0.6666], ["Se", "2c", 0, 0, 0.5]], "relaxed_in": "r²SCAN+rVV10", "starting_structure": "a calculated one from the Alexandria database"}, "values": {"plasma_frequency_eV": 2.6, "rms_fermi_velocity_1e5_m_per_s": 4.36, "resistivity_times_mean_free_path_1e-16_ohm_m2": 33.7, "lowest_plasma_frequency_eV": 2.11, "highest_plasma_frequency_eV": 2.92, "resistivity_times_mean_free_path_along_best_axis_1e-16_ohm_m2": 27.7, "resistivity_times_mean_free_path_along_worst_axis_1e-16_ohm_m2": 46.4}, "ground_state": {"method": "r²SCAN+rVV10", "program": "dft", "energy_above_hull_meV_per_atom": 0, "magnetic_order": "none"}, "notes_on_the_results": {"notes": ["The plasma frequency is 2.92 eV along b, 2.69 at 17° from the normal to the ab plane and 2.11 at 17° from a, with a root mean square of 2.60. On their own k-mesh, these sums have 0.42 states per eV and atom at the Fermi level.", "The resistivity times λ is 27.7 × 10⁻¹⁶ Ω m² along b, 32.0 at 22° from the normal to the ab plane and 46.4 along [10−1], with a harmonic mean of 33.7."]}, "run_times": {"this_property": ["r²SCAN+rVV10 single point with band energies, 11 runs (12 atoms, 135 k-points): from 18 s (bands at 69 k-points) to 80 s (bands at 1,171 k-points) on 16 vCPUs (AMD EPYC), summing to 8.1 min.", "BoltzTraP2, band interpolation and Boltzmann transport, 4 runs (12 atoms, 5 bands): from 2 s (69 irreducible k-points) to 7 s (1,171 irreducible k-points) on 4 vCPUs (AMD EPYC), summing to 15 s.", "BoltzTraP2, band interpolation and Boltzmann transport (12 atoms, 5 bands, 3,554 irreducible k-points): 23 s on 32 vCPUs (AMD EPYC).", "Together these used 2.4 vCPU-hours."]}}